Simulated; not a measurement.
{"formula": "BAs", "crystal": "BAs", "space_group": "F-43m", "property": "the lattice thermal conductivity of a pure crystal", "method": {"programs": "VASP 6.6.1 for the forces, phono3py 4.13 for three-phonon scattering and the Boltzmann equation, FourPhonon 1.3 for four-phonon scattering, and our own scripts for the sum over the three lowest branches, isotope scattering (by Tamura's formula), relaxations and force constants", "steps": ["The pure crystal was relaxed in each method, at 0 K and with no thermal expansion. HSE06's was relaxed in r²SCAN with the hybrid's change in the forces and stress added, as found in a supercell of 64 atoms.", "Its harmonic force constants come from moving each atom by ±0.02 Å, in r²SCAN in a supercell of 216 atoms. HSE06's and PBEsol's are those, plus the method's own difference from r²SCAN in 64 atoms. Each supercell has one k-point, away from Γ, and a cutoff of 420 eV. The dipoles' long-range part has VASP's Born charges in PBEsol, and the electronic permittivity in r²SCAN from our DFT code.", "Its third- and fourth-order constants were fitted to the forces in small, randomly shaken supercells, in r²SCAN and in PBEsol. HSE06 has no fit of its own. It takes r²SCAN's, with the third order multiplied by 1.04, the ratio of the two methods' cubic forces in one shaken supercell.", "The conductivity is the lattice's alone, with three-phonon, four-phonon and natural isotope scattering, and is a mean over directions unless one is named. Relaxation times were summed over a mesh of 29,791 wavevectors, except in the three lowest branches, which our own script summed over 6,000 distinct ones that crowd towards Γ. There the three- and four-phonon rates are interpolated, with the three-phonon ones near Γ calculated on meshes two and four times as fine. For longer waves than were calculated, both are taken to fall as the square of the frequency. What the full solution of the Boltzmann equation adds to the relaxation times' result was taken from a mesh of 9,261 wavevectors, and the tunnelling between branches was added."], "known_error": "Against measurements on 12 pure diamond, zincblende and wurtzite crystals at 300 K, the conductivity is typically off by 6% in r²SCAN, 7% in HSE06 and 8% in PBEsol, and ten are within 20% in every method. CdTe and ZnTe are 22 to 64% too high, though those samples conduct about a quarter less than handbooks give. No oxide, and no other structure, was among them. "}, "results": {"r²SCAN": {"mean_conductivity_W_per_m_K": {"200 K": 2620, "300 K": 1450, "400 K": 882, "600 K": 435}, "at_300_K_W_per_m_K": {"with no isotope scattering": 1700, "with boundaries that limit free paths to 20 nm": 24.7, "with boundaries that limit free paths to 100 nm": 111, "with boundaries that limit free paths to 1000 nm": 617}, "below_which_10_50_and_90_percent_of_the_heat_is_carried_by_relaxation_times_at_300_K": {"frequency_THz": [3.3, 5.7, 7.3], "free_path_nm": [480, 870, 1500]}, "highest_phonon_THz": 22.2, "the_three_speeds_of_sound_averaged_over_directions_km_per_s": [4.81, 5.27, 7.94]}, "HSE06": {"mean_conductivity_W_per_m_K": {"200 K": 2810, "300 K": 1620, "400 K": 1010, "600 K": 505}, "at_300_K_W_per_m_K": {"with no isotope scattering": 1950, "with boundaries that limit free paths to 20 nm": 25.3, "with boundaries that limit free paths to 100 nm": 114, "with boundaries that limit free paths to 1000 nm": 657}, "below_which_10_50_and_90_percent_of_the_heat_is_carried_by_relaxation_times_at_300_K": {"frequency_THz": [3.4, 5.8, 7.4], "free_path_nm": [510, 960, 1600]}, "highest_phonon_THz": 22.6, "the_three_speeds_of_sound_averaged_over_directions_km_per_s": [4.84, 5.32, 8.03]}, "PBEsol": {"mean_conductivity_W_per_m_K": {"200 K": 2250, "300 K": 1250, "400 K": 770, "600 K": 382}, "at_300_K_W_per_m_K": {"with no isotope scattering": 1440, "with boundaries that limit free paths to 20 nm": 24.3, "with boundaries that limit free paths to 100 nm": 108, "with boundaries that limit free paths to 1000 nm": 569}, "below_which_10_50_and_90_percent_of_the_heat_is_carried_by_relaxation_times_at_300_K": {"frequency_THz": [2.9, 5.4, 7.0], "free_path_nm": [440, 840, 1500]}, "highest_phonon_THz": 21.8, "the_three_speeds_of_sound_averaged_over_directions_km_per_s": [4.62, 5.11, 7.77]}}, "agreement": "Beside r²SCAN's mean conductivity at 300 K, HSE06's is 12% higher and PBEsol's is 14% lower. Both take part of their force constants from r²SCAN, so the three aren't independent.", "structure": {"cell_in_Å": {"r²SCAN": {"a": 4.787}, "HSE06": {"a": 4.768}, "PBEsol": {"a": 4.778}}, "sites_in_r²SCAN": [["B", "4a", 0.0, 0.0, 0.0], ["As", "4c", 0.25, 0.25, 0.25]], "starting_structure": "a measured one from the Crystallography Open Database"}, "run_times": ["r²SCAN relaxation of the host in VASP (2 atoms): 60 s on 16 vCPUs (AMD EPYC).", "r²SCAN single point of the host's supercell in VASP, 10 runs (64 to 216 atoms): 24 to 238 s each on 32 vCPUs (AMD EPYC).", "r²SCAN force constants of the host in VASP, 2 runs (216 atoms): 695 to 718 s each on 32 vCPUs (AMD EPYC).", "the choice of shaken supercells: 2 s on 4 vCPUs (AMD EPYC).", "r²SCAN forces in a shaken supercell of the host in VASP, 38 runs (16 to 32 atoms): 41 to 270 s each on 16 vCPUs (AMD EPYC, Intel Xeon).", "PBEsol relaxation of the host in VASP (2 atoms): 44 s on 16 vCPUs (AMD EPYC).", "PBEsol Born charges of the host in VASP (2 atoms): 97 s on 32 vCPUs (AMD EPYC).", "the fit of the host's anharmonic force constants, 2 runs: 4 s each on 16 vCPUs (AMD EPYC).", "three-phonon and isotope scattering in phono3py, 3 runs: 446 to 495 s each on 16 vCPUs (AMD EPYC).", "four-phonon scattering in FourPhonon, 12 runs: 15 to 42 s each on 16 vCPUs (AMD EPYC).", "three-phonon scattering near Γ, on finer meshes, in phono3py, 9 runs: 83 to 223 s each on 16 vCPUs (AMD EPYC, Intel Xeon).", "the pure crystal's Boltzmann equation in phono3py, 3 runs: 183 to 206 s each on 16 vCPUs (AMD EPYC).", "HSE06 single point of the host's supercell in VASP, 7 runs (64 atoms): 80 to 223 s each on 32 vCPUs (AMD EPYC, Intel Xeon).", "r²SCAN relaxation of the host, with the hybrid's change in its forces and stress added, in VASP, 2 runs (2 atoms): 32 to 57 s each on 16 vCPUs (AMD EPYC).", "HSE06 force constants of the host in VASP, 2 runs (64 atoms): 314 to 362 s each on 32 vCPUs (AMD EPYC).", "r²SCAN force constants of the host in VASP, 2 runs (64 atoms): 161 to 170 s each on 16 vCPUs (AMD EPYC).", "PBEsol single point of the host's supercell in VASP, 3 runs (64 atoms): 12 to 16 s each on 32 vCPUs (AMD EPYC, Intel Xeon).", "PBEsol force constants of the host in VASP, 2 runs (64 atoms): 66 to 70 s each on 16 vCPUs (AMD EPYC).", "PBEsol forces in a shaken supercell of the host in VASP, 38 runs (16 to 32 atoms): 24 to 262 s each on 16 vCPUs (AMD EPYC, Intel Xeon)."]}